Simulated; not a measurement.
{"formula": "LiH2AsO4", "space_group": "Pna2_1", "property": "band gap under pressure", "method": {"name": "r²SCAN, from cells of slightly less and more volume with the shape and atoms relaxed, at 0 K", "program": "dft", "known_error": "In our tests of r²SCAN on nine mostly stiff crystals without moments, the gap's dE/d ln V was on average 1.0 eV from the measured one and its dE/dP 7 meV per GPa, though a soft crystal's error per GPa can be many times that."}, "notes": ["The remaining notes are on the crystal's structure and ground state.", "The gap in r²SCAN is typically 20 to 30% too narrow, by our tests."], "values": {"gap_slope_with_pressure_meV_per_GPa": 45.5, "gap_slope_with_log_volume_eV": -1.6, "least_direct_gap_slope_with_log_volume_eV": -1.6, "hydrostatic_bulk_modulus_GPa": 35.1}, "structure": {"cell": {"a": 6.401, "b": 7.711, "c": 7.308}, "sites": [["Li", "4a", 0.0182, 0.2148, 0], ["H", "4a", 0.016, 0.8786, 0.0574], ["H", "4a", 0.0168, 0.3633, 0.3276], ["As", "4a", 0.1976, 0.5799, 0.1739], ["O", "4a", 0.0596, 0.0114, 0.5971], ["O", "4a", 0.0785, 0.3808, 0.2001], ["O", "4a", 0.0778, 0.691, 0.0097], ["O", "4a", 0.2191, 0.6864, 0.3694]], "relaxed_in": "r²SCAN", "starting_structure": "a measured one from the Crystallography Open Database"}, "ground_state": {"method": "r²SCAN", "program": "dft", "energy_above_hull_meV_per_atom": 5, "band_gap_eV": 5.02, "magnetic_order": "none"}, "notes_on_the_results": {"notes": ["With 2% less and more volume (steps of 0.02 in ln V), and the shape and atoms relaxed, the pressure changes by +0.73 and −0.68 GPa, which is a bulk modulus of 35.1 GPa. Each 1% of volume changes a by 0.49%, b by 0.28% and c by 0.23%.", "The r²SCAN gap changes by +31 meV when squeezed and by −33 meV when stretched, so dE/d ln V is −1.60 eV and dE/dP is 45.5 meV per GPa.", "The gap stays direct, so the least direct gap has nearly the same slope."]}, "run_times": {"this_property": ["r²SCAN relaxation in a fixed cell (32 atoms, 120 k-points, 5 steps): 4 s on one H100 GPU.", "r²SCAN relaxation in a fixed cell, 2 runs (32 atoms, 120 k-points, 6 steps): 1.8 to 4.3 min each on 4 vCPUs.", "r²SCAN relaxation in a fixed cell, 3 runs (32 atoms, 120 k-points): from 24 s (2 steps) to 34 s (6 steps) on 16 vCPUs (AMD EPYC), summing to 85 s.", "r²SCAN single point with band energies, 3 runs (32 atoms, 36 k-points, bands at 46 k-points): 10 to 20 s each on 16 vCPUs (AMD EPYC), summing to 43 s.", "Together these used 58 vCPU-minutes and 4 s of an H100."]}}